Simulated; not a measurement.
{"formula": "Mg3Ag3AuZn2", "space_group": "P-62m", "property": "relaxed structure and formation energy", "method": {"name": "r²SCAN", "program": "dft", "known_error": "On alloys and other crystals with few anions or none in our tests, it missed measured formation enthalpies by 0.05 eV per atom and volumes by 1.5% on average. Its competing phases and elements may have used any of our builds. Put on one zero, their energies agreed within 0.13 meV per atom in nine of ten, but about one magnetic run in fifty ended in another state."}, "notes": ["A learned potential took the relaxation's first steps, and DFT finished it. No distortion of lower symmetry was looked for, except any that an order of spins or orbitals brings, so the crystal may be unstable against one.", "The values with spin–orbit coupling rest on a further run, with no atom moved. All the others leave it out.", "The hull is built from a list of measured and predicted phases of these elements, in the same method. Most of those were relaxed by a learned potential and then loosely by DFT, which in a few left the potential's cell as it was.", "In our tests the cohesive energies of 22 transition metals missed by 0.4 eV per atom on average, and a compound carries its elements' errors in proportion.", "The states at the Fermi level are averaged over about 0.1 eV.", "The formation energy is relative to hcp Mg, fcc Ag, fcc Au and hcp Zn.", "Our list of phases has no other structure of this formula, so none was compared."], "structure": {"cell": {"a": 7.786, "c": 2.938}, "sites": [["Mg", "3f", 0.293, 0, 0], ["Ag", "3g", 0.6185, 0, 0.5], ["Au", "1b", 0, 0, 0.5], ["Zn", "2c", "1/3", "2/3", 0]], "relaxed_in": "r²SCAN", "before_relaxation": {"source": "a calculated one from the Alexandria database", "space_group": "P-62m", "cell": {"a": 7.757, "c": 3.081}, "sites": [["Mg", "3f", 0.2888, 0, 0], ["Ag", "3g", 0.615, 0, 0.5], ["Au", "1b", 0, 0, 0.5], ["Zn", "2c", "1/3", "2/3", 0]]}}, "values": {"formation_energy_eV_per_atom": -0.194, "energy_above_hull_meV_per_atom": 66, "cohesive_energy_eV_per_atom": 2.43, "band_gap_eV": 0.0, "states_at_fermi_level_per_eV_per_atom": 0.25, "unenhanced_sommerfeld_coefficient_mJ_per_K2_per_mol_of_atoms": 0.59, "density_g_per_cm3": 7.8, "volume_Å3_per_atom": 17.14, "magnetic_order": "none", "formation_energy_with_spin_orbit_eV_per_atom": -0.199, "band_gap_with_spin_orbit_eV": 0.0, "states_at_fermi_level_with_spin_orbit_per_eV_per_atom": 0.26, "dimensions_of_bonding": 3, "is_polar": false, "nearest_neighbours_Å": {"Mg–Au": 2.71, "Mg–Zn": 2.77, "Ag–Zn": 2.84}, "neighbours": {"Mg": "2 Au at 2.71 Å, 2 Zn at 2.77 Å, 6 Ag (2 at 2.93 and 4 at 3.07 Å) and 2 Mg at 2.94 Å [anticuboctahedron]", "Ag": "4 Zn at 2.84 Å, 6 Mg (2 at 2.93 and 4 at 3.07 Å), 2 Ag at 2.94 Å and 1 Au at 2.97 Å", "Au": "6 Mg at 2.71 Å, 2 Au at 2.94 Å and 3 Ag at 2.97 Å", "Zn": "3 Mg at 2.77 Å, 6 Ag at 2.84 Å and 2 Zn at 2.94 Å"}, "lowest_mixture_of_other_formulas": [{"formula": "Mg2AgAu", "space_group": "Fm-3m", "share_of_atoms": 0.444, "formation_energy_eV_per_atom": -0.433, "structure_is_from": "the Materials Project"}, {"formula": "MgAgZn", "space_group": "Imma", "share_of_atoms": 0.317, "formation_energy_eV_per_atom": -0.17, "structure_is_by_analogy": true}, {"formula": "Ag6Zn7", "space_group": "R-3m", "share_of_atoms": 0.217, "formation_energy_eV_per_atom": -0.052, "structure_is_from": "Alexandria"}, {"formula": "MgAg3", "space_group": "Cmcm", "share_of_atoms": 0.022, "formation_energy_eV_per_atom": -0.13, "structure_is_by_analogy": true}], "energy_above_that_mixture_meV_per_atom": 66}, "notes_on_the_results": {"notes": ["No lower state came from starting with parallel spins."]}, "run_times": {"relaxation_and_ground_state": ["The learned potential PET-MAD, first guess at the structure, which DFT may not use (9 atoms): 18 s on 4 vCPUs (AMD EPYC).", "r²SCAN single point, 5 runs (9 atoms): from 13 s (300 k-points, light settings) to 22 s (300 k-points, spin-polarised, light settings) on 4 vCPUs (AMD EPYC), summing to 88 s.", "r²SCAN relaxation (9 atoms, 325 k-points, 6 steps): 19 s on 4 vCPUs (AMD EPYC).", "r²SCAN relaxation (9 atoms, 833 k-points, 5 steps): 14 s on 16 vCPUs (AMD EPYC).", "r²SCAN single point with band energies (9 atoms, 325 k-points, bands at 156 k-points): 17 s on 16 vCPUs (AMD EPYC).", "r²SCAN single point with density of states (9 atoms, 160 k-points, 1,280-point k-mesh for the density of states): 23 s on 4 vCPUs (AMD EPYC).", "r²SCAN+SOC single point with density of states (9 atoms, 160 k-points, 1,280-point k-mesh for the density of states): 24 s on 16 vCPUs (AMD EPYC).", "Together these used 25 vCPU-minutes."]}}